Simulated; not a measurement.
{"formula": "BeBr2", "space_group": "Ibam", "property": "electronic permittivity and Born charges", "method": {"name": "HSE06 perturbation theory, with the ions held, on the structure from r²SCAN+rVV10", "program": "dft", "known_error": "In our tests of HSE06 on 19 crystals without moments, the electronic permittivity was typically 2% from the measured one, and at worst 35% too low."}, "notes": ["The indices and the reflectance, at normal incidence, hold well below the gap and above the vibrations, and the polarisability is by Clausius and Mossotti's relation. A single permittivity is a mean over directions, and the single index and the reflectance follow from the mean electronic permittivity. The principal indices are listed lowest first, and the birefringence is their spread.", "Tensors have x along a and y in the plane of a and b, and a Born tensor is that of the atom at its site's listed position, with a row for each direction of the field.", "The structure's stability wasn't tested in HSE06.", "The remaining notes are on the crystal's structure and ground state.", "The gap of a halide in r²SCAN+rVV10 is typically 25 to 35% too narrow, by our tests."], "caution": "Some of these results are doubtful; see the notes after them.", "structure": {"cell": {"a": 5.492, "b": 10.362, "c": 5.52}, "sites": [["Be", "4a", 0, 0, 0.25], ["Br", "8j", 0.2185, 0.1162, 0]], "relaxed_in": "r²SCAN+rVV10", "starting_structure": "a measured one from the Crystallography Open Database"}, "values": {"electronic_permittivity": 2.99, "refractive_index": 1.73, "principal_refractive_indices": [1.689, 1.699, 1.797], "birefringence": 0.108, "reflectance_below_the_gap": 0.071, "electronic_polarisability_Å3_per_formula_unit": 7.48, "electronic_permittivity_tensor": [[2.85, 0, 0], [0, 2.89, 0], [0, 0, 3.23]], "born_charges_e": [{"site": "Be", "mean": 1.63, "tensor": [[1.3, 0, 0], [0, 1.31, 0], [0, 0, 2.28]]}, {"site": "Br", "mean": -0.82, "tensor": [[-0.65, -0.38, 0], [-0.4, -0.66, 0], [0, 0, -1.14]]}]}, "ground_state": {"method": "r²SCAN+rVV10", "program": "dft", "energy_above_hull_meV_per_atom": 0, "magnetic_order": "none"}, "notes_on_the_results": {"notes": ["Those differ slightly, which adds to the error of any difference between the runs, and can by itself fail a check.", "The field's first k-mesh was too coarse, so HSE06's response is from a finer one.", "The remaining notes are on the crystal's structure and ground state.", "Learned potentials relaxed some other structures of this formula and put them higher, and DFT didn't calculate them, so one may still be lower."]}, "run_times": {"this_property": ["HSE06 single point (6 atoms, 16 k-points): 9 s on 16 vCPUs (Intel Xeon).", "HSE06 DFPT permittivity and Born charges with their ground state (6 atoms, 16 k-points): 75 s on 16 vCPUs (AMD EPYC).", "HSE06 DFPT permittivity and Born charges with their ground state (6 atoms, 75 k-points, further k-points of its own for the field's response): 51 s on 16 vCPUs (Intel Xeon).", "Together these used 36 vCPU-minutes."]}}